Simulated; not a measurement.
{"series": "Substitutes for Si, and its vacancy, at the Frank partial of vacancy type in Si", "what_changes": "the defect", "about": "These values are gathered from the members' own records, and the series may have further members that aren't given here. A pair of members is compared in the methods that have both. The methods disagree on it if two put it in opposite orders, each by more than any stated margin, and it's otherwise too close to tell if one is within that margin. Signs are counted likewise. A percentage is null where the mean size is within the margin. Agreement between methods doesn't show that they're right.", "quantities": [{"quantity": "the binding energy at the best place found, with the Fermi level at mid-gap unless a note says otherwise, in eV (positive for attraction)", "methods_and_checks": ["Plane-wave PAW DFT, on periodic arrays of dislocations 1 to 4 nm apart. r²SCAN relaxed the structures, and the other methods are single points. This kind of calculation missed its small check against measurements. In Si, r²SCAN binds neutral O 44% and neutral B 90% more strongly than measured, and neutral Au 53% more weakly, though measurements average over sites. A weaker check of sites, mostly against images of nitride alloys, passed with 9 of 10: in eight cases in GaN, AlN and diamond (four from one experiment) r²SCAN puts the solute on the observed side of the core, as its size alone would, and in GaN it picks the dislocation that gathers more Al, but not the one that gathers more Mg. Binding energies in other hosts, and the charge levels, are unchecked."], "members": [{"member": "vacancy", "note": "Its record lists doubts.", "r²SCAN": 2.83, "HSE06": 2.85, "dielectric-dependent r²SCAN hybrid": 2.91}, {"member": "Be", "note": "Its charge is 0 at the core and −2 in the perfect crystal.", "r²SCAN": 1.33, "dielectric-dependent r²SCAN hybrid": 1.39}, {"member": "B", "note": "Its charge is −1 at the core and −1 in the perfect crystal.", "r²SCAN": 0.74, "HSE06": 0.74, "dielectric-dependent r²SCAN hybrid": 0.75}, {"member": "C", "r²SCAN": 1.7, "HSE06": 1.74, "dielectric-dependent r²SCAN hybrid": 1.74}, {"member": "N", "r²SCAN": 2.55, "HSE06": 2.57, "dielectric-dependent r²SCAN hybrid": 2.61}, {"member": "O", "note": "Its record lists doubts.", "r²SCAN": 2.26, "HSE06": 2.18, "dielectric-dependent r²SCAN hybrid": 2.24}, {"member": "Mg", "note": "Its charge is 0 at the core and −1 in the perfect crystal.", "r²SCAN": 2.8, "HSE06": 2.97, "dielectric-dependent r²SCAN hybrid": 2.88}, {"member": "Al", "note": "Its charge is −1 at the core and −1 in the perfect crystal.", "r²SCAN": 0.67, "HSE06": 0.69, "dielectric-dependent r²SCAN hybrid": 0.68}, {"member": "S", "note": "Its charge is 0 at the core and +1 in the perfect crystal.", "r²SCAN": 1.86, "HSE06": 1.88, "dielectric-dependent r²SCAN hybrid": 1.92}, {"member": "Ti", "r²SCAN": 2.0, "HSE06": 1.99, "dielectric-dependent r²SCAN hybrid": 1.98}, {"member": "V", "note": "Its charge is 0 at the core and −1 in the perfect crystal.", "r²SCAN": 1.87, "HSE06": 2.0, "dielectric-dependent r²SCAN hybrid": 1.92}, {"member": "Cr", "r²SCAN": 1.69, "HSE06": 1.98, "dielectric-dependent r²SCAN hybrid": 1.83}, {"member": "Mn", "r²SCAN": 2.0, "HSE06": 2.37, "dielectric-dependent r²SCAN hybrid": 2.19}, {"member": "Fe", "note": "Its charge is 0 at the core and −1 in the perfect crystal. The main value in HSE06 and the dielectric-dependent r²SCAN hybrid is for another structure at the core, which was relaxed with 4 μB, while r²SCAN's has 2. Its record lists other doubts.", "r²SCAN": 1.86, "HSE06": 2.0, "dielectric-dependent r²SCAN hybrid": 1.85}, {"member": "Co", "note": "Its charge is 0 at the core and −1 in the perfect crystal.", "r²SCAN": 1.74, "HSE06": 1.59, "dielectric-dependent r²SCAN hybrid": 1.59}, {"member": "Ni", "note": "Its charge is 0 at the core and −1 in the perfect crystal.", "r²SCAN": 1.96, "HSE06": 2.16, "dielectric-dependent r²SCAN hybrid": 1.98}, {"member": "Cu", "note": "Its charge is −1 at the core and −1 in the perfect crystal.", "r²SCAN": 2.28, "HSE06": 2.55, "dielectric-dependent r²SCAN hybrid": 2.41}, {"member": "Zn", "note": "Its charge is 0 at the core and −1 in the perfect crystal.", "r²SCAN": 2.05, "HSE06": 2.32, "dielectric-dependent r²SCAN hybrid": 2.15}, {"member": "Ga", "note": "Its charge is −1 at the core and −1 in the perfect crystal.", "r²SCAN": 0.48, "HSE06": 0.53, "dielectric-dependent r²SCAN hybrid": 0.5}, {"member": "Ge", "r²SCAN": 0.13, "HSE06": 0.15, "dielectric-dependent r²SCAN hybrid": 0.13}, {"member": "As", "note": "Its charge is +1 at the core and +1 in the perfect crystal.", "r²SCAN": 0.35, "HSE06": 0.36, "dielectric-dependent r²SCAN hybrid": 0.36}, {"member": "Se", "note": "Its charge is 0 at the core and +1 in the perfect crystal.", "r²SCAN": 1.62, "HSE06": 1.63, "dielectric-dependent r²SCAN hybrid": 1.66}, {"member": "Zr", "r²SCAN": 2.39, "HSE06": 2.41, "dielectric-dependent r²SCAN hybrid": 2.43}, {"member": "Nb", "r²SCAN": 2.29, "HSE06": 2.27, "dielectric-dependent r²SCAN hybrid": 2.27}, {"member": "Mo", "note": "Its record lists doubts.", "r²SCAN": 1.71, "HSE06": 1.79, "dielectric-dependent r²SCAN hybrid": 1.61}, {"member": "Ru"}, {"member": "Rh", "note": "Its charge is 0 at the core and +1 in the perfect crystal.", "r²SCAN": 1.42, "HSE06": 1.61, "dielectric-dependent r²SCAN hybrid": 1.51}, {"member": "Pd", "r²SCAN": 1.79, "HSE06": 1.97, "dielectric-dependent r²SCAN hybrid": 1.86}, {"member": "Ag", "note": "Its charge is −1 at the core and 0 in the perfect crystal.", "r²SCAN": 2.47, "HSE06": 2.62, "dielectric-dependent r²SCAN hybrid": 2.53}, {"member": "Cd", "note": "Its charge is 0 at the core and −1 in the perfect crystal.", "r²SCAN": 2.55, "HSE06": 2.73, "dielectric-dependent r²SCAN hybrid": 2.62}, {"member": "In", "note": "Its charge is +1 at the core and −1 in the perfect crystal.", "r²SCAN": 1.07, "HSE06": 1.16, "dielectric-dependent r²SCAN hybrid": 1.06}, {"member": "Sn", "r²SCAN": 0.69, "HSE06": 0.7, "dielectric-dependent r²SCAN hybrid": 0.7}, {"member": "Sb", "note": "Its charge is +1 at the core and +1 in the perfect crystal.", "r²SCAN": 0.49, "HSE06": 0.46, "dielectric-dependent r²SCAN hybrid": 0.48}, {"member": "Te", "note": "Its charge is 0 at the core and +2 in the perfect crystal.", "HSE06": 1.22, "dielectric-dependent r²SCAN hybrid": 1.31}, {"member": "Hf", "r²SCAN": 2.28, "HSE06": 2.28, "dielectric-dependent r²SCAN hybrid": 2.27}, {"member": "Ta", "r²SCAN": 2.15, "HSE06": 2.14, "dielectric-dependent r²SCAN hybrid": 2.13}, {"member": "W", "r²SCAN": 1.96, "HSE06": 2.14, "dielectric-dependent r²SCAN hybrid": 1.91}, {"member": "Re", "note": "Its charge is 0 at the core and −1 in the perfect crystal.", "r²SCAN": 1.52, "HSE06": 1.72, "dielectric-dependent r²SCAN hybrid": 1.57}, {"member": "Ir", "note": "Its charge is −1 at the core and +1 in the perfect crystal."}, {"member": "Pt", "r²SCAN": 1.6, "HSE06": 1.68, "dielectric-dependent r²SCAN hybrid": 1.63}, {"member": "Au", "note": "Its charge is −1 at the core and 0 in the perfect crystal.", "r²SCAN": 2.2, "HSE06": 2.35, "dielectric-dependent r²SCAN hybrid": 2.26}, {"member": "Tl", "note": "Its charge is +1 at the core and −1 in the perfect crystal.", "r²SCAN": 1.38, "HSE06": 1.45}, {"member": "Pb", "r²SCAN": 0.88, "HSE06": 0.87, "dielectric-dependent r²SCAN hybrid": 0.88}, {"member": "Bi", "note": "Its charge is +1 at the core and +1 in the perfect crystal.", "r²SCAN": 0.76, "HSE06": 0.73, "dielectric-dependent r²SCAN hybrid": 0.75}]}]}